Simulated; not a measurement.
{"formula": "Ba4Ag5Au2", "space_group": "P2/m", "property": "electric field gradients and quadrupole couplings", "method": {"name": "r²SCAN", "program": "dft", "known_error": "These runs use's own PAW data, which differ from the ground state's."}, "notes": ["The gradients are for atoms at rest. Vzz is the tensor's principal value of largest size. A coupling is the size of eQVzz/h, for the isotope's tabulated quadrupole moment Q (Stone, IAEA, INDC(NDS)-0833, 2021). A site's number counts its element's sites in the structure's order.", "Spin–orbit coupling is left out, which can move the gradients at and beside Au. In our tests it moved some heavy elements' by next to nothing, and Bi's in Bi₂Se₃ by over half."], "caution": "Some of these results are doubtful; see the notes after them.", "values": {"sites": {"Ba1": {"Vzz_1e21_V_per_m2": 2.83, "asymmetry": 0.66, "isotope": "137Ba", "quadrupole_coupling_size_MHz": 16.2, "highest_NQR_line_MHz": 8.65}, "Ba2": {"Vzz_1e21_V_per_m2": -4.27, "asymmetry": 0.64, "isotope": "137Ba", "quadrupole_coupling_size_MHz": 24.3, "highest_NQR_line_MHz": 13.0}, "Ag1": {"Vzz_1e21_V_per_m2": -11.9, "asymmetry": 0.31}, "Ag2": {"Vzz_1e21_V_per_m2": 8.39, "asymmetry": 0.36}, "Ag3": {"Vzz_1e21_V_per_m2": 9.23, "asymmetry": 0.46}, "Au": {"Vzz_1e21_V_per_m2": 26.1, "asymmetry": 0.2, "Vzz_axis": "along b", "isotope": "197Au", "quadrupole_coupling_size_MHz": 345, "highest_NQR_line_MHz": 174}}}, "structure": {"cell": {"a": 8.02, "b": 4.454, "c": 9.452, "beta": 92.87}, "sites": [["Ba", "2m", 0.2495, 0, 0.3728], ["Ba", "2m", 0.2704, 0, 0.8586], ["Ag", "1b", 0, 0.5, 0], ["Ag", "2n", 0.0787, 0.5, 0.6339], ["Ag", "2n", 0.3761, 0.5, 0.1112], ["Au", "2n", 0.4272, 0.5, 0.6324]], "relaxed_in": "r²SCAN", "starting_structure": "a calculated one from the Alexandria database"}, "ground_state": {"method": "r²SCAN", "program": "dft", "energy_above_hull_meV_per_atom": 67, "magnetic_order": "none"}, "notes_on_the_results": {"notes": ["By Löwdin's projections in the DFT code, Au's d orbitals hold 9.74 electrons, and dxy + dx²−y² − (dxz + dyz)/2 − dz² is 0.00, with z along the axis of Vzz. These counts move charge from anions to cations, so they compare only between sites with like neighbours, and to about 0.03 electron. A positive imbalance makes Vzz more positive, but uneven p orbitals, which aren't counted, often outweigh it.", "The gradient at Au is less sure than the known error says. Those of linear gold(I) were 11 to 38% too small, and those of square-planar gold(III) up to 1.9 mm/s off, most of all where the measured one is near zero.", "At Ba1, Ba2, Ag1, Ag2 and Ag3, a coarser mesh of k-points may change the gradient by up to a quarter, or by 0.04 × 10²¹ V/m² where it is small."]}, "run_times": {"this_property": ["r²SCAN single point with electric field gradients (11 atoms, 540 k-points): 42 s on 16 vCPUs (Intel Xeon).", "r²SCAN single point with electric field gradients on a coarser k-mesh as a check (11 atoms, 280 k-points): 62 s on 4 vCPUs (Intel Xeon).", "r²SCAN single point (11 atoms, 280 k-points): 24 s on 16 vCPUs (AMD EPYC).", "Together these used 22 vCPU-minutes."]}}